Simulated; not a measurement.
{"film": "amorphous In–Ga oxide (In:Ga = 1:2)", "defect": "one added H", "method": "Plane-wave PAW DFT in VASP 6.6.1, with the potentials In_d, Ga_d_GW, Zn, O and H, at 450 eV, in a periodic amorphous cell of about 72 metal atoms, made self-consistent at the one k-point (¼, ¼, ¼). Each run begins with a rough one in PBEsol, which in a charged cell gives a BRMIX warning, as it starts from neutral atoms. Every run is a single point at a structure that r²SCAN relaxed in our DFT code, in a cell that a learned potential had quenched. A defect's structure is a minimum from a search about one site. It needn't be the lowest there, nor its charge the stable one. The cell has one defect for about 100 O, and a uniform background cancels any charge. Its O are matched to the perfect film's by the least movement, which also names any vacant site, and a distance from the defect is from the nearest of that site and its H. r²SCAN and LAK are meta-GGAs, and HSE06 is a screened hybrid. A quadrupole coupling, as NMR sees it, is C_Q = eQV_zz/h, where V_zz is the largest principal value in size of the electric field gradient at the nucleus, with the atoms at rest and no spin. η is that tensor's asymmetry, from 0 to 1, and near 1 the sign of C_Q means little. Q is 2.85783 for ²H, −25.58 for ¹⁷O, 772 for ¹¹⁵In, 107 for ⁷¹Ga and 122 for ⁶⁷Zn, in mb (Pyykkö, Mol. Phys. 116, 1328, 2018), the last good to 8%. The cores are frozen, so their polarisation is left out. The atoms described are any H, any hydroxyl's O, the nearest metal to any H on metal and, where electrons are trapped, the nearby metal or pair of metals whose spheres gain most s electrons in r²SCAN. Beside an H, those must also match the metals that hold the electrons in our DFT code. If that leaves no O or no metal, the most changed one is added, which is that within 4 Å whose 1s level the defect moves most, up or down. In, Ga and Zn count as bonded to O within 2.65, 2.35 and 2.5 Å, and to H within 2.45, 2.2 and 2.25, and H to O within 1.3.", "film's_making": "The film is modelled by 8 cubic, periodic and stoichiometric cells of 180 atoms, with no surface and no hydrogen of their own. A learned potential cooled each from a melt, at 10 K/ps from 1,900 to 700 K, at no pressure. r²SCAN relaxed the cells to zero pressure, though a cube keeps a shear stress of about 1 GPa, and aged them: it put a vacancy (neutral, and +2) or a proton at each O, or a hydride beside each metal atom, relaxed, undid that and relaxed again, and kept any form that was over 0.04 eV lower with no O–O or metal–metal bond. A wider search can still find lower ones. A sputtered or ALD film isn't made so, and its structure may differ.", "known_errors": "Against PySCF's r²SCAN with all electrons in 11 small molecules, the gradients at In, Ga and Zn were on average 10 to 12% too small with the usual potentials, and 2 to 4% with semicore ones, which free the next s and p shells. With either they were about 4% too small at O, and 3% too large at H. In four cells of amorphous InGaZnO₄, semicore potentials raised In's by 10%, Ga's by 9% and Zn's by 4%. No value here is corrected for that. In five defects' cells with the usual potentials, a cutoff of 600 eV or four k-points moved an element's in r²SCAN by under 1% on average. No larger cell was tried, and no second code has repeated a film.", "lab_check": "Against seven measured couplings of Zn, Ga and O in crystalline oxides and hydroxides, r²SCAN's median miss was 20%, which misses our bar of 15%, LAK's 20% and HSE06's 18%. r²SCAN's were 20 to 26% too small at three Ga, 43% at the one Zn, and up to 17% too large at three O. With semicore potentials, which we tried afterwards, its median miss was 18%. We found none at In or H, or in a film.", "series": "Quadrupole couplings: added H atoms in amorphous In–Ga oxide (In:Ga = 1:2)", "cell": {"name": "cell 8, site 115", "atoms_with_no_defect": "In24 Ga48 O108", "side_Å": 13.18, "film's_density_g/cm³": 5.82}, "charge": "−1", "hydrogen_is": "H on metal", "atoms_within_4_Å_of_the_defect_or_described_below,_by_their_numbers_in_this_cell,_xyz_in_Å": "H 180: 0.00 0.00 0.00; Ga 46: 0.05 -0.75 -1.63; In 19: 0.78 -0.46 1.89; In 15: -2.11 0.00 1.11; O 126: -1.07 0.66 -2.17; O 85: -0.96 -1.60 1.72; O 144: 1.69 -1.64 -1.25; O 115: 2.45 0.62 1.25; O 159: -1.01 -2.28 -1.44; O 150: -0.76 1.03 2.71; O 120: -2.46 1.81 0.22; O 134: 2.07 -2.15 1.19; In 3: 3.25 -0.75 -0.19; O 83: 1.37 3.01 -0.65; Ga 28: -2.27 2.07 -1.68; O 106: -3.43 -0.80 -0.26; Ga 66: 1.52 -3.34 -0.29; Ga 27: -2.76 -2.27 -1.06; O 103: 0.30 -1.26 -3.53", "about_this_form": ["This form came from a search for H on metal, which usually isn't the lowest at this charge: in r²SCAN a hydroxyl beside a metal–metal bond is often lower.", "The film doesn't go back once this defect is undone, so its changes include a lasting rearrangement."], "nuclei": [{"nucleus": "²H of atom 180", "is": "an H on metal", "neighbours_(and_how_many_O_each_metal_has)": "Ga at 1.80 Å (4 O), In at 2.09 Å (5 O), In at 2.38 Å (5 O); nearest O at 2.51 and 2.54 Å", "C_Q_MHz": {"r²SCAN": 0.043, "LAK": 0.045, "HSE06": 0.045}, "η": {"r²SCAN": 0.35, "LAK": 0.37, "HSE06": 0.35}}, {"nucleus": "¹⁷O of atom 134", "is": "the most changed O within 4 Å", "neighbours_(and_how_many_O_each_metal_has)": "Ga at 1.96 Å (5 O), Ga at 1.98 Å (5 O), In at 2.23 Å (5 O), In at 2.29 Å (5 O)", "from_the_defect_Å": 3.21, "in_the_perfect_film": "Ga at 1.85 Å (4 O), Ga at 2.09 Å (5 O), In at 2.27 Å (6 O), In at 2.40 Å (6 O)", "moved_from_there_Å": 0.34, "in_the_perfect_film_in_r²SCAN": {"C_Q_MHz": -4.18, "η": 0.99}, "C_Q_MHz": {"r²SCAN": -2.04, "LAK": -1.97, "HSE06": -2.08}, "η": {"r²SCAN": 0.28, "LAK": 0.37, "HSE06": 0.25}}, {"nucleus": "⁷¹Ga of atom 46", "is": "the nearest metal to an H on metal", "neighbours": "O at 1.87, 1.88, 1.91 and 1.98 Å; H at 1.80 Å; nearest metal In at 3.05 Å", "from_the_defect_Å": 1.8, "in_the_perfect_film": "O at 1.78, 1.82, 1.86 and 1.87 Å; nearest metal In at 3.04 Å", "moved_from_there_Å": 0.22, "in_the_perfect_film_in_r²SCAN": {"C_Q_MHz": -17.9, "η": 0.98}, "C_Q_MHz": {"r²SCAN": -15.5, "LAK": -15.7, "HSE06": -16.4}, "η": {"r²SCAN": 0.71, "LAK": 0.7, "HSE06": 0.67}}], "other_atoms_within_4_Å": {"columns": "the atom (and its neighbours), its distance from the defect in Å, C_Q in MHz in the perfect film in r²SCAN, the same here in r²SCAN, LAK and HSE06, and η here in r²SCAN", "rows": ["In 19 (5 O and 1 H, was 6 O) 2.09 -295 -231 -229 -244 0.59", "In 15 (5 O and 1 H, was 5 O) 2.38 -185 -233 -234 -245 0.88", "O 126 (InGa2) 2.51 5.56 5.44 5.01 5.69 0.37", "O 85 (In3) 2.54 5.31 5.42 4.94 5.74 0.49", "O 144 (InGa2, was In2Ga) 2.67 5.71 5.79 5.52 5.94 0.21", "O 115 (In2Ga) 2.82 5.60 6.06 5.63 6.31 0.38", "O 159 (InGa2) 2.88 4.29 3.67 3.39 3.86 0.89", "O 150 (In4) 3.00 4.69 4.30 4.00 4.55 0.25", "O 120 (InGa2) 3.06 5.43 5.30 4.87 5.53 0.13", "In 3 (5 O, was 6 O) 3.34 282 393 387 411 0.75", "O 83 (Ga2) 3.37 -5.05 -4.87 -4.57 5.07 0.99", "Ga 28 (5 O) 3.50 16.8 14.8 14.8 15.3 0.33", "O 106 (InGa2) 3.53 5.47 5.28 4.92 5.48 0.58", "Ga 66 (5 O, was 4 O) 3.68 25.0 22.5 22.6 23.2 0.23", "Ga 27 (4 O) 3.72 22.6 22.8 22.9 23.7 0.47", "O 103 (In2Ga) 3.76 5.43 5.18 4.90 5.39 0.37"]}, "run_times": ["r²SCAN ground state, with core levels and field gradients, in VASP, 2 runs (180 to 181 atoms): 630 to 852 s each on 16 vCPUs (AMD EPYC).", "LAK ground state, with core levels and field gradients, in VASP (181 atoms): 807 s on 16 vCPUs (AMD EPYC).", "HSE06 ground state, with core levels and field gradients, in VASP (181 atoms): 4,526 s on 16 vCPUs (AMD EPYC)."]}